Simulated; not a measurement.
{"formula": "CoPd2Se6", "space_group": "C2/m", "property": "optical response and colour of a metal", "method": {"name": "r²SCAN+rVV10", "program": "dft", "known_error": "In our tests on 21 metals, its reflectance near 633 nm missed the measured one by 4 percentage points in the median, but by 19 to 28 in copper, TiN and AuAl₂, and in an earlier test by 38 in VN."}, "notes": ["The spectrum is that of independent particles, without local fields or spin–orbit coupling. The free electrons' damping isn't calculated, but taken as 0.1 eV. The transitions between bands are smeared by 0.1 eV, and their lifetimes, which would smooth peaks and dips, are left out.", "A reflectance is a flat surface's at normal incidence, and the colour is that of its mirror reflection in daylight. They and ε are means over polarisations. The film is free-standing and has that mean ε, and the sunlight is AM1.5G. The sphere is far smaller than the wavelength, and a value for a range is a mean over photon energy.", "Local fields would change ε most for light polarised perpendicular to its layers.", "The lowest plasmon is taken as the first energy at which ε₁ rises through zero with an ε₂ under 2, or under 5 if that zero is sharp. The strongest peak of energy loss can lie far higher. Over 8 eV ε₁ often grazes zero, so the plasmon can be many eV wide, and another zero could have counted. Its energy hasn't been tested against measurement."], "structure": {"cell": {"a": 10.833, "b": 3.672, "c": 11.093, "beta": 122.09}, "sites": [["Co", "2a", 0, 0, 0], ["Pd", "4i", 0.3341, 0, 0.6715], ["Se", "4i", 0.0971, 0, 0.4358], ["Se", "4i", 0.2277, 0, 0.216], ["Se", "4i", 0.4348, 0, 0.0932]], "relaxed_in": "r²SCAN+rVV10", "starting_structure": "a calculated one from the Alexandria database"}, "values": {"unscreened_plasma_energy_of_free_electrons_eV": 2.54, "least_unscreened_plasma_energy_over_polarisations_eV": 1.51, "polarisation_of_plasmon_and_onset": "in the direction in which the crystal conducts best", "lowest_plasmon_eV": 20.18, "interband_onset_eV": null, "reflectance_percent": {"450 nm": 55, "550 nm": 54, "633 nm": 51, "650 nm": 51}, "permittivity_at_633_nm": {"ε1": 4.9, "ε2": 21}, "interband_ε2": {"0.5 eV": 17, "0.75 eV": 19, "1 eV": 23, "1.25 eV": 27, "1.5 eV": 21, "2 eV": 21, "3 eV": 13, "5 eV": 4.6}, "colour_CIELAB": {"L*": 78, "a*": -1, "b*": -1, "C*": 2}, "sunlight_absorbed_by_an_opaque_piece_percent": 48, "daylight_through_a_10_nm_film_percent": 23, "width_of_hyperbolic_range_eV": 0.0, "absorption_of_a_small_sphere_in_water_um2_per_um3": {"400 to 700 nm": 14, "700 to 1350 nm": 4.5}, "mean_interband_ε2_from_800_to_2500_nm": 22}, "ground_state": {"method": "r²SCAN+rVV10", "program": "dft", "energy_above_hull_meV_per_atom": 52, "magnetic_order": "none"}, "notes_on_the_results": {"notes": ["The free electrons' plasma energy is 2.54 eV (3.1 along b, 2.7 at 15° from c and 1.5 at 47° from a). The plasmon is given for light polarised in the direction in which the crystal conducts best. That polarisation's ε₁ first rises through zero at 0.63 eV, but with an ε₂ of 22 that is too damped to count as a plasmon. The lowest zero that is sharp, or has little loss, is the plasmon at 20.18 eV.", "Up to 8 eV, the mean ε₂ of the transitions between bands has a local peak of 27 at 1.2 eV. For light polarised in the direction in which the crystal conducts best, the ε₂ of the transitions between bands is already over 1 at 0.3 eV, the lowest energy that is looked at, so no onset is given. A clear window, in which it stays under 1 just above the plasmon, is looked for only where the plasmon lies under 5 eV.", "At 633 nm, by axis, ε is −5.6 + 29i at 10° from c, 9.7 + 16i nearly perpendicular to the bc plane and 11 + 17i along b. Depending on the polarisation, the reflectance runs from 44 to 63%, a contrast of 19 points.", "The absorption of a small sphere of it in water has no strong, clear peak between 0.5 and 5 eV, but rises to 87 μm² per μm³ by 5 eV. The sphere's plasmon needs ε₁ near −3.5 and a small ε₂.", "From 1.46 eV to 3.00 eV, ε₁ is negative for one polarisation and positive for another, and that is the widest of several such stretches. But to count as hyperbolic it has to be larger in size than ε₂ in both, and no such range is 0.05 eV wide. Within that stretch it comes nearest at 2.16 eV, where ε is −11 + 24i at 8° from c and 9.5 + 20i along b."]}, "run_times": {"this_property": ["r²SCAN+rVV10 single point with independent-particle optics (9 atoms, 320 k-points, 144 bands, k·p interpolation between the k-points): 47 s on 16 vCPUs (AMD EPYC)."]}}